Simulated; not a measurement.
{"formula": "NaSH", "space_group": "P2_1/m", "property": "relaxed structure and formation energy", "method": {"name": "r²SCAN", "program": "dft", "known_error": "On compounds other than oxides and halides in our tests, it missed measured formation enthalpies by 0.06 eV per atom and volumes by 1.6% on average. Its competing phases and elements may have used any of our builds. Put on one zero, their energies agreed within 0.13 meV per atom in nine of ten, but about one magnetic run in fifty ended in another state."}, "notes": ["A learned potential took the relaxation's first steps, and DFT finished it. No distortion of lower symmetry was looked for, except any that an order of spins or orbitals brings, so the crystal may be unstable against one.", "The hull is built from a list of measured and predicted phases of these elements, in the same method. Most of those were relaxed by a learned potential and then loosely by DFT, which in a few left the potential's cell as it was.", "The formation energy leaves out zero-point energy, which matters with so much hydrogen.", "The formation energy is relative to bcc Na, H₂ molecules and orthorhombic S₈.", "The gap in r²SCAN is typically 20 to 30% too narrow, by our tests."], "caution": "Some of these results are doubtful; see the notes after them.", "values": {"formation_energy_eV_per_atom": -0.812, "energy_above_hull_meV_per_atom": 0, "cohesive_energy_eV_per_atom": 2.93, "band_gap_eV": 3.97, "gap_is_direct": true, "least_direct_gap_eV": 3.97, "density_g_per_cm3": 1.83, "volume_Å3_per_atom": 16.98, "magnetic_order": "none", "dimensions_of_bonding": 3, "is_polar": false, "nearest_neighbours_Å": {"H–S": 1.35, "Na–S": 2.87}, "neighbours": {"Na": "6 S at 2.87 to 3.07 Å [NaS₆ octahedron, angles 81 to 100°]", "H": "1 S at 1.35 Å, facing 1 S at 2.99 Å (S–H···S 124°)", "S": "1 H at 1.35 Å and 6 Na at 2.87 to 3.07 Å"}, "shortest_distances_of_other_pairs_Å": {"Na–Na": 3.86}, "lowest_mixture_of_other_formulas": [{"formula": "H2S", "space_group": "Pbcm", "share_of_atoms": 0.5, "formation_energy_eV_per_atom": -0.171, "structure_is_from": "the Materials Project"}, {"formula": "Na2S", "space_group": "Fm-3m", "share_of_atoms": 0.5, "formation_energy_eV_per_atom": -1.274, "structure_is_from": "the Materials Project"}], "energy_above_that_mixture_meV_per_atom": -90}, "measured": ["Measured on NaHS (R-3m): density 1.79 g/cm³ (given as specific gravity).", "Measured on NaHS (R-3m): density 1.79 g/cm³ (298 K).", "Measured on NaSH (R-3m): formation enthalpy -56.3 kcal/mol, or -0.814 eV/atom.", "Measured on NaHS (R-3m): formation enthalpy -56.76 kcal/mol, or -0.8205 eV/atom.", "Measured on NaHS (R-3m): formation enthalpy -238.9 kJ/mol (298.15 K)."], "structure": {"cell": {"a": 3.916, "b": 4.448, "c": 5.937, "beta": 99.85}, "sites": [["Na", "2e", 0.2374, 0.25, 0.2669], ["H", "2e", 0.5482, 0.25, 0.8965], ["S", "2e", 0.244, 0.25, 0.7513]], "relaxed_in": "r²SCAN", "before_relaxation": {"source": "a calculated one from the Materials Project", "space_group": "P2_1/m", "cell": {"a": 3.908, "b": 4.453, "c": 5.913, "beta": 99.63}, "sites": [["Na", "2e", 0.2352, 0.25, 0.2663], ["H", "2e", 0.5487, 0.25, 0.8958], ["S", "2e", 0.2435, 0.25, 0.7522]]}}, "notes_on_the_results": {"notes": ["Through its 6 S, Na shares edges with 12 Na, and corners with 6 Na (Na–S–Na 175 to 179°).", "Another structure of this formula, one from the Materials Project in space group R3m, lies 2 meV per atom above the crystal, which counts as a tie, and has nearly the same volume.", "The relaxed crystal is itself among the listed phases, one from the Materials Project, and the Materials Project or the COD lists a sample in its space group.", "No moments survive from a start with parallel spins.", "The band gap is direct, at Γ."]}, "run_times": {"relaxation_and_ground_state": ["r²SCAN single point, 2 runs (6 atoms): 4 s (90 k-points, spin-polarised) and 10 s (400 k-points) on 4 vCPUs (AMD EPYC).", "r²SCAN relaxation (6 atoms, 90 k-points, 4 steps): 7 s on 4 vCPUs (AMD EPYC).", "r²SCAN single point with band energies, 2 runs (6 atoms, 90 k-points): 6 s (bands at 16 k-points) and 7 s (bands at 182 k-points) on 4 vCPUs (AMD EPYC).", "Together these used 2.3 vCPU-minutes."]}}